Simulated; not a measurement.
{"material": "amorphous SiO₂/largely crystalline HfO₂ with an oxide layer of 75% Be and 25% Tb", "family": "dipole layers between amorphous silica and largely crystalline hafnia", "design": {"dopant": "Be", "codopant": "Tb", "share": 25}, "added_cations_1e14_per_cm2": {"Be": 5.44, "Tb": 1.81}, "method": "Learned potentials made this structure. NEP89 quenched the two films, and PET-MAD relaxed them, and then, with every mass set to 25 u, melted the middle of the stack at 5000 K, held it at 3200 K for 4.5 ps, cooled it to 1400 K in 9 ps and then to 100 K, and relaxed it. r²SCAN in our DFT code at 500 eV (PAW, Γ point, dipole correction) then relaxed it for up to 12 steps, towards 0.12 eV/Å. Atoms tagged 0 stayed where the potentials put them, and those tagged 2 moved as one body. The undoped stacks' and crystalline oxides' values were calculated beforehand in our DFT code, with the same PAW files. A threshold shift is the vacuum step of a blank, which is the same stack with a layer of HfO₂, less this stack's. The learned potential is poor for open 4f shells, so it melted Y in place of Tb, and only the DFT relaxation tells the two apart. There Tb is trivalent, with its 4f electrons held in the core, so their levels are left out of the gap.", "check_against_measurements": "This method missed its check: for six elements, differences between mean shifts were 0.32 V off, where 0.25 was allowed and predicting no change gives 0.44. That supports a large change's direction, and not its size. The other quantities are unchecked. No measured shift was compared for Be. No measured shift was compared for Tb.", "limits": "There is no silicon channel, gate metal or fixed charge, and the layer was put at the interface by hand. The potentials have no explicit long-range electrostatics. PET-MAD's energies favour large dipoles more than r²SCAN's do, so it probably exaggerates differences between layers. The slab's free faces can set its gap. The melt's height is fixed by an assumed volume for each oxide, which the added thickness mostly repeats.", "note": "This is one small glass. Its step scatters from glass to glass by 0.6 to 1.2 V, depending on the layer, so only the mean of many is a prediction. A state's shares are as our DFT code divides it among the atoms, and another division would give other shares.", "caution": "Some of these results are doubtful; see the notes after them.", "zero_of_the_shifts": "The blank only adds HfO₂ to HfO₂, which should shift nothing, yet its vacuum step lies 0.26 ± 0.05 V from that of the stack with no layer, for an unknown cause. So the zero of these shifts is unsure by about that much, and those from the blank were mostly more negative than the measured ones. This layer's mean shift is negative from the blank and positive from the stack with no layer, so the calculation doesn't show which way it moves a threshold.", "threshold_shift_of_all_cells_V": {"mean": -0.131, "standard_error": 0.073, "cells": 128, "mean_from_the_stack_with_no_layer": 0.133}, "r2SCAN": {"vacuum_step_hafnia_less_silica_eV": -0.683, "slab_gap_eV": 3.953, "highest_filled_state_shares": {"O": 0.93, "Si": 0.0, "Hf": 0.04, "Be": 0.02, "Tb": 0.01}, "lowest_empty_state_shares": {"O": 0.39, "Si": 0.01, "Hf": 0.5, "Be": 0.01, "Tb": 0.09}, "threshold_shift_V": -0.902, "largest_force_left_eV_per_angstrom": 0.119, "dopants": {"Be": {"effective_coordination_number": 2.9, "oxygen_bond_angstrom": 1.541, "share_of_its_oxygens_on_Si": 0.65, "share_of_its_oxygens_on_Hf": 0.41}, "Tb": {"effective_coordination_number": 6.3, "oxygen_bond_angstrom": 2.354, "share_of_its_oxygens_on_Si": 0.43, "share_of_its_oxygens_on_Hf": 0.71}}, "Si_O_Si_bridges": 41, "oxygens_on_one_Si": 14, "O_O_bonds": 0}, "structure_from_the_learned_potentials": {"cell_angstrom": [10.5, 10.5, 28.0], "elements": "O O Si O O O O Si O O O Si O O O Si O Si Si O O O O O O O Si O Si Si O O O Si O O Si O Si O Si O O O O Si O O Si O Si O O O O Si O O Si O O Si Si O O Si Si O Si Si O O O Hf O Hf O Hf Hf Hf Hf Hf O O O O O Hf O O O O O O O Hf O Hf O Hf O Hf O O Hf O Hf O Hf O O O Hf O O O O Hf O O O O O Hf O Hf Hf O O O Hf O Hf O O O O Hf O Hf O O O O Be O O Tb O O O O Be Be Be Be O Be O O Tb", "tags": "01110110011110011111010011011001010100000110011000001100011110110000110111122212122222121112121122212221112212111122212212121121121111112222212111111111111111111", "positions_angstrom": [[8.967, 6.445, 8.289], [10.009, 0.014, 12.755], [2.411, 2.918, 11.774], [4.92, 7.011, 9.839], [9.405, 0.626, 8.175], [0.606, 5.635, 12.241], [9.233, 4.976, 10.479], [9.169, 3.607, 6.42], [5.308, 5.463, 5.461], [5.084, 5.097, 14.294], [7.852, 8.882, 12.865], [7.424, 7.304, 13.116], [4.099, 8.537, 12.119], [7.286, 8.563, 8.053], [1.901, 3.538, 7.702], [0.809, 9.816, 11.896], [8.49, 10.32, 10.578], [2.056, 4.378, 9.107], [9.74, 10.243, 9.51], [3.152, 9.289, 9.827], [4.008, 9.13, 7.542], [3.682, 4.684, 9.249], [6.119, 5.39, 7.894], [0.86, 5.498, 8.962], [5.578, 0.438, 11.568], [7.332, 1.797, 15.347], [3.455, 10.267, 8.537], [8.752, 6.282, 13.089], [3.53, 9.498, 13.332], [6.698, 5.622, 6.342], [3.082, 10.198, 5.38], [0.571, 0.07, 10.412], [2.336, 0.606, 7.713], [8.478, 10.194, 12.188], [7.866, 4.524, 5.995], [1.471, 2.416, 13.053], [9.377, 0.523, 6.548], [7.292, 7.122, 5.986], [1.704, 3.716, 6.099], [3.676, 7.601, 5.246], [1.979, 0.696, 6.118], [0.536, 8.273, 11.811], [6.255, 6.763, 12.193], [3.804, 6.419, 7.426], [4.608, 0.813, 9.06], [6.113, 5.792, 15.259], [5.937, 2.616, 10.789], [8.884, 2.026, 6.096], [8.414, 7.812, 8.963], [9.402, 3.874, 8.005], [4.685, 5.792, 8.617], [0.396, 0.261, 5.971], [1.691, 3.595, 10.494], [3.393, 3.744, 12.807], [2.661, 4.949, 5.536], [9.754, 5.168, 8.91], [0.123, 4.007, 5.738], [1.948, 1.894, 17.082], [6.371, 1.765, 12.168], [2.512, 6.839, 10.823], [7.696, 7.493, 10.327], [7.172, 8.71, 6.419], [9.603, 5.166, 12.07], [3.329, 1.778, 11.078], [8.358, 9.813, 6.05], [4.127, 9.036, 5.925], [3.829, 6.07, 5.843], [2.122, 2.226, 5.542], [3.609, 7.949, 10.673], [4.793, 1.422, 10.515], [5.762, 9.239, 5.753], [9.768, 8.708, 9.023], [7.814, 1.153, 12.663], [0.28, 8.334, 17.194], [4.01, 4.447, 18.917], [3.831, 9.41, 21.219], [0.329, 5.529, 22.699], [2.078, 1.574, 22.322], [5.504, 0.619, 18.623], [7.326, 4.166, 21.229], [5.638, 5.847, 18.682], [2.079, 6.826, 22.327], [9.069, 5.576, 20.747], [7.331, 7.974, 22.754], [9.066, 0.325, 20.736], [0.328, 7.972, 22.75], [9.097, 4.281, 17.213], [0.328, 4.163, 21.224], [0.277, 4.39, 19.121], [0.319, 1.646, 18.976], [7.432, 7.039, 18.534], [5.581, 8.296, 20.938], [3.968, 6.988, 18.805], [2.078, 5.575, 20.744], [0.417, 9.636, 19.003], [5.357, 1.367, 15.225], [7.326, 2.721, 22.752], [7.328, 9.412, 21.219], [9.075, 3.05, 20.935], [9.14, 0.439, 18.595], [9.078, 8.296, 20.935], [0.327, 9.411, 21.221], [7.323, 0.279, 22.693], [9.216, 3.862, 12.979], [9.111, 5.773, 18.618], [3.782, 1.732, 18.797], [9.074, 1.575, 22.321], [5.577, 3.049, 20.938], [0.356, 3.101, 17.505], [5.58, 5.578, 20.746], [7.37, 1.598, 18.597], [4.581, 0.09, 13.906], [2.122, 5.948, 18.601], [6.928, 7.104, 14.672], [3.83, 0.276, 22.692], [2.08, 3.046, 20.933], [0.329, 2.719, 22.745], [9.274, 5.223, 15.226], [5.576, 0.326, 20.734], [3.829, 7.97, 22.75], [7.106, 9.644, 19.121], [2.079, 8.296, 20.935], [5.514, 2.618, 17.016], [5.58, 6.825, 22.332], [5.403, 6.247, 16.655], [3.541, 3.123, 17.326], [5.576, 1.572, 22.322], [0.348, 9.02, 15.361], [2.114, 9.753, 16.951], [0.32, 0.278, 22.692], [7.576, 2.867, 17.031], [2.006, 4.457, 17.221], [2.061, 0.468, 18.598], [9.352, 1.707, 16.943], [7.223, 4.463, 18.977], [0.256, 6.91, 18.872], [7.325, 5.529, 22.709], [9.077, 6.826, 22.331], [3.825, 2.718, 22.752], [3.829, 4.162, 21.226], [2.076, 0.323, 20.739], [5.231, 10.42, 16.732], [3.828, 5.528, 22.701], [3.88, 9.712, 19.03], [1.21, 6.906, 11.629], [9.642, 6.619, 16.533], [0.008, 3.647, 15.327], [9.796, 2.089, 13.973], [3.052, 8.743, 14.695], [2.169, 10.207, 12.683], [5.74, 2.607, 13.384], [3.643, 2.625, 15.203], [6.338, 7.063, 10.744], [2.695, 2.932, 14.026], [1.798, 9.323, 15.416], [4.824, 3.923, 13.425], [7.342, 4.704, 15.573], [7.745, 8.531, 18.283], [8.897, 9.202, 17.515], [2.055, 7.213, 17.064], [3.901, 8.412, 17.076]]}, "structure_after_r2SCAN": {"cell_angstrom": [10.5, 10.5, 28.0], "elements": "O O Si O O O O Si O O O Si O O O Si O Si Si O O O O O O O Si O Si Si O O O Si O O Si O Si O Si O O O O Si O O Si O Si O O O O Si O O Si O O Si Si O O Si Si O Si Si O O O Hf O Hf O Hf Hf Hf Hf Hf O O O O O Hf O O O O O O O Hf O Hf O Hf O Hf O O Hf O Hf O Hf O O O Hf O O O O Hf O O O O O Hf O Hf Hf O O O Hf O Hf O O O O Hf O Hf O O O O Be O O Tb O O O O Be Be Be Be O Be O O Tb", "tags": "01110110011110011111010011011001010100000110011000001100011110110000110111122212122222121112121122212221112212111122212212121121121111112222212111111111111111111", "positions_angstrom": [[8.967, 6.445, 8.289], [9.983, 0.086, 12.696], [2.364, 2.919, 11.727], [4.906, 7.035, 9.799], [9.405, 0.626, 8.175], [0.539, 5.688, 12.235], [9.203, 4.962, 10.458], [9.169, 3.607, 6.42], [5.308, 5.463, 5.461], [5.048, 5.239, 14.073], [7.782, 9.037, 12.818], [7.376, 7.448, 13.021], [4.154, 8.638, 12.004], [7.286, 8.563, 8.053], [1.901, 3.538, 7.702], [0.778, 9.858, 11.869], [8.469, 10.344, 10.51], [2.047, 4.375, 9.099], [9.743, 10.242, 9.488], [3.089, 9.274, 9.78], [4.008, 9.13, 7.542], [3.673, 4.692, 9.254], [6.119, 5.39, 7.894], [0.86, 5.498, 8.962], [5.664, 0.564, 11.496], [7.339, 1.953, 15.132], [3.455, 10.267, 8.537], [8.687, 6.401, 12.984], [3.553, 9.59, 13.192], [6.698, 5.622, 6.342], [3.082, 10.198, 5.38], [0.563, 0.09, 10.376], [2.336, 0.606, 7.713], [8.459, 10.307, 12.114], [7.866, 4.524, 5.995], [1.442, 2.425, 13.001], [9.377, 0.523, 6.548], [7.292, 7.122, 5.986], [1.704, 3.716, 6.099], [3.676, 7.601, 5.246], [1.979, 0.696, 6.118], [0.513, 8.313, 11.779], [6.194, 6.886, 12.131], [3.804, 6.419, 7.426], [4.608, 0.813, 9.06], [6.054, 5.925, 15.063], [5.939, 2.727, 10.635], [8.884, 2.026, 6.096], [8.414, 7.812, 8.963], [9.402, 3.874, 8.005], [4.685, 5.792, 8.617], [0.396, 0.261, 5.971], [1.632, 3.555, 10.436], [3.313, 3.849, 12.688], [2.661, 4.949, 5.536], [9.754, 5.168, 8.91], [0.123, 4.007, 5.738], [1.93, 2.026, 16.815], [6.423, 1.933, 12.027], [2.509, 6.851, 10.866], [7.699, 7.5, 10.322], [7.172, 8.71, 6.419], [9.539, 5.222, 12.038], [3.348, 1.825, 11.044], [8.358, 9.813, 6.05], [4.127, 9.036, 5.925], [3.829, 6.07, 5.843], [2.122, 2.226, 5.542], [3.589, 7.963, 10.636], [4.807, 1.501, 10.466], [5.762, 9.239, 5.753], [9.77, 8.705, 9.011], [7.861, 1.318, 12.522], [0.25, 8.453, 16.886], [3.985, 4.57, 18.656], [3.789, 9.512, 20.918], [0.287, 5.63, 22.398], [2.036, 1.675, 22.021], [5.483, 0.761, 18.359], [7.284, 4.268, 20.928], [5.596, 5.997, 18.421], [2.037, 6.927, 22.026], [9.027, 5.678, 20.446], [7.289, 8.075, 22.453], [9.025, 0.427, 20.435], [0.287, 8.073, 22.449], [9.085, 4.404, 16.965], [0.286, 4.264, 20.923], [0.252, 4.533, 18.84], [0.271, 1.76, 18.689], [7.4, 7.165, 18.221], [5.54, 8.397, 20.637], [3.924, 7.116, 18.574], [2.036, 5.677, 20.443], [0.382, 9.75, 18.694], [5.368, 1.491, 15.031], [7.284, 2.822, 22.451], [7.286, 9.513, 20.918], [9.033, 3.151, 20.634], [9.127, 0.548, 18.293], [9.036, 8.397, 20.634], [0.286, 9.512, 20.92], [7.281, 0.38, 22.392], [9.111, 3.981, 13.012], [9.09, 5.925, 18.333], [3.742, 1.85, 18.551], [9.032, 1.677, 22.02], [5.535, 3.151, 20.637], [0.358, 3.243, 17.247], [5.538, 5.679, 20.444], [7.388, 1.712, 18.358], [4.564, 0.218, 13.741], [2.088, 6.087, 18.328], [6.862, 7.272, 14.566], [3.788, 0.378, 22.391], [2.038, 3.148, 20.632], [0.287, 2.821, 22.444], [9.255, 5.299, 14.991], [5.534, 0.428, 20.433], [3.787, 8.072, 22.448], [7.066, 9.75, 18.814], [2.037, 8.398, 20.634], [5.502, 2.694, 16.831], [5.538, 6.926, 22.031], [5.28, 6.372, 16.424], [3.523, 3.246, 17.1], [5.535, 1.673, 22.021], [0.364, 9.136, 15.046], [2.097, 9.897, 16.659], [0.279, 0.38, 22.391], [7.537, 3.036, 16.864], [2.002, 4.591, 16.962], [2.04, 0.58, 18.31], [9.355, 1.841, 16.604], [7.162, 4.559, 18.646], [0.212, 7.054, 18.597], [7.284, 5.631, 22.408], [9.036, 6.928, 22.03], [3.784, 2.82, 22.45], [3.787, 4.264, 20.925], [2.034, 0.425, 20.438], [5.26, 10.522, 16.488], [3.787, 5.63, 22.4], [3.847, 9.838, 18.74], [1.194, 6.948, 11.657], [9.635, 6.746, 16.246], [0.062, 3.779, 15.141], [9.647, 2.082, 14.072], [3.095, 8.796, 14.529], [2.165, 10.262, 12.586], [5.736, 2.761, 13.215], [3.672, 2.758, 15.013], [6.306, 7.137, 10.689], [2.621, 3.049, 13.926], [1.813, 9.423, 15.167], [4.745, 4.024, 13.288], [7.28, 4.861, 15.414], [7.695, 8.661, 17.945], [8.863, 9.325, 17.195], [2.023, 7.346, 16.8], [3.907, 8.533, 16.808]]}, "notes_on_the_results": {"known_limit": "Where our DFT code holds a lanthanide's 4f shell in the core, it uses pslibrary's PAW files with an added f projector. That projector was set by agreement with VASP, so a repeat in VASP isn't wholly independent. "}, "run_times": ["melt and quench of 2 cells with the learned potential PET-MAD, 64 runs (161 atoms): 2,638 to 6,477 s each on 4 vCPUs (AMD EPYC, Intel Xeon).", "r²SCAN relaxation in our DFT code, 128 runs (161 atoms): 132 to 972 s each on 16 vCPUs (AMD EPYC, Intel Xeon).", "HSE06 single point in our DFT code, 4 runs (161 atoms): 801 to 875 s each on 16 vCPUs (AMD EPYC, Intel Xeon)."]}